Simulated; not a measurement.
{"formula": "Sr3Ta6Si4O26", "space_group": "P-62m", "property": "Raman spectrum", "method": {"name": "harmonic modes at Γ, from force constants, Born charges and Raman tensors by perturbation theory in r²SCAN, with Placzek's formula for a powder's areas at 532 nm and 300 K, off resonance", "program": "The DFT code, with our own scripts for the modes, their symmetries and their areas", "known_error": "In our tests on 40 insulators, half of 110 measured Raman lines were met within 1.4%, and nine in ten within 7%; the line of largest area was the one that is measured strongest in 8 of 10 crystals (whose spectra we took from memory), and no efficiency was set against a measured one."}, "notes": ["Strongest means of largest area. Widths aren't calculated, and a narrow line may stand taller.", "Only a few kinds of bond are examined in naming a mode's motion, so it may also stretch others.", "Stability away from Γ wasn't calculated.", "The values leave out spin–orbit coupling.", "The remaining notes are on the crystal's structure and ground state.", "In a wide-gap oxide of Ti, V, Nb, Ta, Mo or W, the gap in r²SCAN is typically 0 to 15% below the measured edge of absorption, by our tests."], "caution": "Some of these results are doubtful; see the notes after them.", "values": {"lines_allowed_by_symmetry": 49, "strongest_line_cm-1": 71, "strongest_line_percent_of_area": 11, "strongest_line_efficiency_1e-9_per_cm_per_sr": 40, "total_efficiency_1e-9_per_cm_per_sr": 360, "lines": [{"frequency_cm-1": 45, "symmetry": "E″", "area_percent_of_strongest": null, "kinetic_energy_and_motion": "Ta 98%"}, {"frequency_cm-1": 64, "symmetry": "E′", "area_percent_of_strongest": "<1", "kinetic_energy_and_motion": "Sr 64%, O 29%"}, {"frequency_cm-1": 71, "symmetry": "E″", "area_percent_of_strongest": 100, "kinetic_energy_and_motion": "Ta 77%, O 18%"}, {"frequency_cm-1": 75, "symmetry": "E′", "area_percent_of_strongest": 4, "kinetic_energy_and_motion": "Sr 89%"}, {"frequency_cm-1": 79, "symmetry": "A1′", "area_percent_of_strongest": 44, "kinetic_energy_and_motion": "Sr 97%"}, {"frequency_cm-1": 82, "symmetry": "E″", "area_percent_of_strongest": "<1", "kinetic_energy_and_motion": "Sr 92%"}, {"frequency_cm-1": 89, "symmetry": "E′", "area_percent_of_strongest": 10, "kinetic_energy_and_motion": "O 53%, Ta 26%"}, {"frequency_cm-1": 121, "symmetry": "E′", "area_percent_of_strongest": 31, "kinetic_energy_and_motion": "O 70%, Ta 20%"}, {"frequency_cm-1": 143, "symmetry": "E″", "area_percent_of_strongest": "<1", "kinetic_energy_and_motion": "Ta 63%, O 28%"}, {"frequency_cm-1": 152, "symmetry": "A1′", "area_percent_of_strongest": 21, "kinetic_energy_and_motion": "O 74%, Ta 25%"}, {"frequency_cm-1": 158, "symmetry": "E′", "area_percent_of_strongest": 12, "kinetic_energy_and_motion": "O 73%, Ta 20%"}, {"frequency_cm-1": 182, "symmetry": "E′", "area_percent_of_strongest": "<1", "kinetic_energy_and_motion": "O 74%, Ta 20%"}, {"frequency_cm-1": 183, "symmetry": "A1′", "area_percent_of_strongest": 17, "kinetic_energy_and_motion": "Ta 65%, O 34%"}, {"frequency_cm-1": 214, "symmetry": "E″", "area_percent_of_strongest": 2, "kinetic_energy_and_motion": "O 85%"}, {"frequency_cm-1": 226, "symmetry": "E′", "area_percent_of_strongest": 3, "kinetic_energy_and_motion": "O 76%, Ta 18%"}, {"frequency_cm-1": 239, "symmetry": "A1′", "area_percent_of_strongest": 95, "kinetic_energy_and_motion": "O 92%; turns Si₂O₇ groups"}, {"frequency_cm-1": 239, "symmetry": "E′", "area_percent_of_strongest": 21, "kinetic_energy_and_motion": "O 90%"}, {"frequency_cm-1": 246, "symmetry": "E″", "area_percent_of_strongest": "<1", "kinetic_energy_and_motion": "O 85%"}, {"frequency_cm-1": 253, "symmetry": "E′", "area_percent_of_strongest": 11, "kinetic_energy_and_motion": "O 64%, Ta 31%"}, {"frequency_cm-1": 270, "symmetry": "A1′", "area_percent_of_strongest": 84, "kinetic_energy_and_motion": "O 53%, Ta 45%"}, {"frequency_cm-1": 279, "symmetry": "E″", "area_percent_of_strongest": 15, "kinetic_energy_and_motion": "O 83%"}, {"frequency_cm-1": 296, "symmetry": "E′", "area_percent_of_strongest": 57, "kinetic_energy_and_motion": "O 74%, Ta 22%"}, {"frequency_cm-1": 300, "symmetry": "E″", "area_percent_of_strongest": 5, "kinetic_energy_and_motion": "O 88%; bends Si₂O₇ groups"}, {"frequency_cm-1": 315, "symmetry": "E″", "area_percent_of_strongest": 4, "kinetic_energy_and_motion": "O 87%; bends Si₂O₇ groups"}, {"frequency_cm-1": 316, "symmetry": "E′", "area_percent_of_strongest": 9, "kinetic_energy_and_motion": "O 97%"}, {"frequency_cm-1": 320, "symmetry": "E′", "area_percent_of_strongest": 13, "kinetic_energy_and_motion": "O 73%, Ta 26%"}, {"frequency_cm-1": 373, "symmetry": "E′", "area_percent_of_strongest": 10, "kinetic_energy_and_motion": "O 93%"}, {"frequency_cm-1": 384, "symmetry": "E″", "area_percent_of_strongest": 1, "kinetic_energy_and_motion": "O 81%"}, {"frequency_cm-1": 387, "symmetry": "A1′", "area_percent_of_strongest": 54, "kinetic_energy_and_motion": "O 84%"}, {"frequency_cm-1": 393, "symmetry": "E′", "area_percent_of_strongest": 1, "kinetic_energy_and_motion": "O 72%, Si 16%"}, {"frequency_cm-1": 394, "symmetry": "A1′", "area_percent_of_strongest": 29, "kinetic_energy_and_motion": "O 77%, Ta 22%"}, {"frequency_cm-1": 427, "symmetry": "A1′", "area_percent_of_strongest": 4, "kinetic_energy_and_motion": "O 73%, Ta 18%"}, {"frequency_cm-1": 429, "symmetry": "E′", "area_percent_of_strongest": 13, "kinetic_energy_and_motion": "O 96%"}, {"frequency_cm-1": 437, "symmetry": "E′", "area_percent_of_strongest": 4, "kinetic_energy_and_motion": "O 90%; bends Si₂O₇ groups"}, {"frequency_cm-1": 438, "symmetry": "A1′", "area_percent_of_strongest": 32, "kinetic_energy_and_motion": "O 97%"}, {"frequency_cm-1": 508, "symmetry": "E″", "area_percent_of_strongest": 1, "kinetic_energy_and_motion": "O 57%, Si 42%; bends Si₂O₇ groups"}, {"frequency_cm-1": 518, "symmetry": "E″", "area_percent_of_strongest": 3, "kinetic_energy_and_motion": "O 63%, Si 32%; bends Si₂O₇ groups"}, {"frequency_cm-1": 525, "symmetry": "E′", "area_percent_of_strongest": 10, "kinetic_energy_and_motion": "O 56%, Si 42%; bends Si₂O₇ groups"}, {"frequency_cm-1": 551, "symmetry": "E″", "area_percent_of_strongest": 58, "kinetic_energy_and_motion": "O 93%; stretches Ta–O"}, {"frequency_cm-1": 555, "symmetry": "E′", "area_percent_of_strongest": 2, "kinetic_energy_and_motion": "O 66%, Si 28%; bends Si₂O₇ groups"}, {"frequency_cm-1": 633, "symmetry": "E″", "area_percent_of_strongest": "<1", "kinetic_energy_and_motion": "O 98%; stretches Ta–O"}, {"frequency_cm-1": 739, "symmetry": "A1′", "area_percent_of_strongest": 14, "kinetic_energy_and_motion": "Si 66%, O 33%; stretches Si–O symmetrically"}, {"frequency_cm-1": 756, "symmetry": "E′", "area_percent_of_strongest": 10, "kinetic_energy_and_motion": "O 90%; stretches Ta–O"}, {"frequency_cm-1": 861, "symmetry": "E″", "area_percent_of_strongest": 4, "kinetic_energy_and_motion": "O 83%, Si 17%; stretches Ta–O"}, {"frequency_cm-1": 917, "symmetry": "E″", "area_percent_of_strongest": "<1", "kinetic_energy_and_motion": "O 64%, Si 35%; stretches Si–O antisymmetrically"}, {"frequency_cm-1": 924, "symmetry": "E′", "area_percent_of_strongest": 70, "kinetic_energy_and_motion": "O 64%, Si 36%; stretches Si–O antisymmetrically"}, {"frequency_cm-1": 1032, "symmetry": "A1′", "area_percent_of_strongest": 13, "kinetic_energy_and_motion": "O 81%, Si 19%; stretches Si–O symmetrically"}, {"frequency_cm-1": 1035, "symmetry": "E″", "area_percent_of_strongest": "<1", "kinetic_energy_and_motion": "O 84%, Si 16%; stretches Ta–O"}, {"frequency_cm-1": 1037, "symmetry": "E′", "area_percent_of_strongest": 1, "kinetic_energy_and_motion": "O 74%, Si 25%; stretches Si–O antisymmetrically"}], "optical_modes_by_where_symmetry_allows_them": {"Raman": "11A1′ + 17E″", "infrared": "11A2″", "Raman and infrared": "21E′", "neither Raman nor infrared": "7A1″ + 9A2′"}, "mean_electronic_permittivity": 3.77}, "structure": {"cell": {"a": 8.932, "c": 7.633}, "sites": [["Sr", "3f", 0.3993, 0, 0], ["Ta", "6i", 0.7616, 0, 0.255], ["Si", "4h", "1/3", "2/3", 0.2891], ["O", "2d", "1/3", "2/3", 0.5], ["O", "3f", 0.7848, 0, 0], ["O", "3g", 0.713, 0, 0.5], ["O", "6i", 0.187, 0, 0.2713], ["O", "12l", 0.1774, 0.6868, 0.2061]], "relaxed_in": "r²SCAN", "starting_structure": "a measured one from the Crystallography Open Database"}, "ground_state": {"method": "r²SCAN", "program": "dft", "energy_above_hull_meV_per_atom": 5, "magnetic_order": "none"}, "notes_on_the_results": {"notes": ["Its lines under 50 cm⁻¹ aren't counted among the strongest, in the shares or in the efficiencies. They lie close to the laser's own line, and their areas go nearly as the inverse square of an unsure frequency. As calculated, and in percent of the strongest line above 50 cm⁻¹, the area is 416 at 45 cm⁻¹.", "The line at 239 cm⁻¹ is 95% as strong as the strongest, so a small error could make them change places.", "For the three strongest lines above 50 cm⁻¹, the sites with at least 15% of the kinetic energy are: Ta (77%) in the E″ line at 71 cm⁻¹; O5 (66%) and O4 (16%) in the A1′ line at 239 cm⁻¹; Ta (45%), O2 (26%) and O5 (22%) in the A1′ line at 270 cm⁻¹. An element's sites are numbered in the structure's order.", "Polar modes are given at their transverse frequencies, with only the Raman area that is scattered within about 15 cm⁻¹ of those. Their longitudinal and oblique waves scatter at other frequencies, up to 1199 cm⁻¹, and are left out of the lines, the total and the shares."]}, "run_times": {"this_property": ["r²SCAN DFPT Γ-point phonons, permittivity and Born charges with their ground state (39 atoms, 3×3×3 k-mesh, further k-points of its own for the field's response): 2.7 min on 16 vCPUs (AMD EPYC).", "r²SCAN DFPT Raman tensors and χ⁽²⁾ with their ground state (39 atoms, 2×2×2 k-mesh, 4×4×4 k-mesh for the density and further k-points of its own for the field's response): 6.2 min on 16 vCPUs (Intel Xeon 6975P-C).", "Together these used 2.4 vCPU-hours."]}}